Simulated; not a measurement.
{"formula": "Rb3LaEr2Te6", "space_group": "C2/m", "property": "refractive index and optical absorption", "method": {"name": "r²SCAN+rVV10 by independent particles, moved to HSE06's gap, without excitons, local fields, phonons or spin–orbit coupling", "program": "our DFT code", "known_error": "We have no test with 4f electrons held in the core, and in our tests on 54 other crystals with direct gaps over 1.2 eV, it missed the refractive index measured below the gap by 3% on average."}, "notes": ["If p, d or f levels of Te form a band edge, spin–orbit coupling mixes them, which can brighten a weak or forbidden transition, though not one that parity forbids, and can shrink the spread between polarisations. The 4f electrons of Er are held in the core, so every transition from or to them is missing, and the real crystal can absorb light below these onsets. r²SCAN+rVV10 misplaces the f levels of La, so the transitions from or to them are unreliable.", "Spin–orbit coupling, which is left out, may lower the onsets.", "The onsets share the error of HSE06's gap. In our tests on six semiconductors with 4f electrons in the core, HSE06's gap was narrower than the measured one, mostly an edge of absorption, by 0.35 eV on average and by up to 0.6.", "Coordinates of k are in the reciprocal axes of the conventional cell.", "The remaining notes are on the crystal's structure and ground state.", "Er is calculated as trivalent, with its 4f electrons held in the core, so their moment and levels are left out. Its PAW file is pslibrary's, regenerated with an added f projector that was set by agreement with VASP.", "The ground state leaves out spin–orbit coupling, which may narrow its gap.", "The gap in r²SCAN+rVV10 is typically 20 to 30% too narrow, by our tests."], "values": {"refractive_index_at_long_wavelengths": 2.45, "electronic_permittivity": 5.98, "refractive_index_at_589_nm": 2.72, "refractive_index_at_589_nm_by_polarisation": {"perpendicular to the ab plane": 2.54, "along b": 2.8, "along a": 2.8}, "birefringence_at_long_wavelengths": 0.147, "birefringence_at_589_nm": 0.257, "abbe_number": null, "onset_of_direct_absorption_at_1_per_μm_eV": 2.83, "onset_above_band_gap_eV": 0.76, "onset_of_direct_absorption_at_10_per_μm_eV": 2.97, "direct_absorption_at_589_nm_per_μm": 0, "efficiency_of_an_ideal_solar_cell_0.5_μm_thick_by_direct_absorption_percent": 4.9}, "structure": {"cell": {"a": 7.853, "b": 13.603, "c": 8.827, "beta": 107.29}, "sites": [["Rb", "2a", 0, 0, 0], ["Rb", "4g", 0, 0.3377, 0], ["La", "2d", 0, 0.5, 0.5], ["Er", "4h", 0, 0.1672, 0.5], ["Te", "4i", 0.2201, 0, 0.7017], ["Te", "8j", 0.2416, 0.3265, 0.7036]], "relaxed_in": "r²SCAN+rVV10", "starting_structure": "a calculated one from the Alexandria database"}, "ground_state": {"method": "r²SCAN+rVV10", "program": "our DFT code", "energy_above_hull_meV_per_atom": 6, "magnetic_order_without_4f_moments": "none"}, "notes_on_the_results": {"notes": ["Every transition is moved up by 0.39 eV, which makes the least direct gap 2.63 eV, as in HSE06. The band gap in HSE06 is 2.07 eV, and without phonons nothing is absorbed between the two.", "The transition across r²SCAN+rVV10's least direct gap, at a point near k = (0, 0.89, 0), is weak: its Kane energy 2|p|²/m is 0.01 eV, as a mean over polarisations. The first transition at that point whose mean Kane energy is 1 eV or more lies 0.31 eV higher.", "Some polarisation reaches 1 per μm at 2.82 eV, and at 2.90 eV all of them do, a spread of 0.09 eV. The first polarisation lies at 7° from a and the last nearly perpendicular to the ab plane, 79° apart.", "Up to 10 eV, the mean ε₂, smoothed by 0.1 eV, has peaks of 10 at 3.3 eV, 8.3 at 5.5 eV and 8.1 at 6.4 eV.", "The mean index rises by 0.3183 from 656 to 486 nm, for an Abbe number of 5.4, which doesn't count, since the crystal absorbs at or near those wavelengths.", "Sunlight (AM1.5G) offers 13.1 mA/cm² above the band gap of 2.07 eV, of which a film 500 nm thick on a mirror, with no reflection at its front, absorbs 3.1 by direct transitions. With only the radiative loss of a perfect absorber with that gap, a film's efficiency would be 4.9%. With so indirect a gap a real film also absorbs with a phonon's help, as silicon does, and could be far more efficient."]}, "run_times": {"this_property": ["Our DFT code, HSE06 single point with band energies (12 atoms, 3×3×3 k-mesh, bands at 9 k-points): 6.9 min on 16 vCPUs (Intel Xeon).", "Our DFT code, r²SCAN+rVV10 single point with independent-particle optics (12 atoms, 36 k-points, 176 bands, k·p interpolation between the k-points): 2.6 min on 4 vCPUs (Intel Xeon).", "Our DFT code, r²SCAN+rVV10 single point with independent-particle optics (12 atoms, 36 k-points, 1 k-point for the optics, 48 empty bands): 74 s on 4 vCPUs (Intel Xeon).", "Together these used 2.1 vCPU-hours."]}}